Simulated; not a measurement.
{"film": "RhSi", "face": "MnP-type RhSi(011)", "precursor": "Rh(acac)(CO)2", "co_reactants": ["SiH3Cl"], "abbreviations": {"Hacac": "acetylacetone (enol), C5H8O2", "acac": "acetylacetonate, C5H7O2"}, "about": "A calculated cycle of thermal atomic layer deposition (ALD), in growth on one face of the film itself, so it says nothing of nucleation on another material. Its values are calculated, and use a measurement only where they say so. The precursor and the process may never have been tried, and volatility wasn't calculated. * marks an adsorbed species, (g) a gas and (s) a solid. Formulas show which atoms are joined, and no multiple bonds.", "caveat": "In rev-vdW-DF2's tests of this slab with Cl, CO and an adatom, a finer k-mesh than the energies' moved an energy of adsorption by up to 0.02 eV (1.2%), and more held layers by 0.05 eV (3.8%), where the percentages are of those energies' mean size. The film is taken to be this form of the crystal, though it may grow in another, or be amorphous.", "series": ["Thermal ALD on MnP-type RhSi(011) with SiH3Cl, in which the metal's precursor changes", "Thermal ALD on MnP-type RhSi(011) from Rh(acac)(CO)2, in which the co-reactant changes", "Thermal ALD from Rh(acac)(CO)2 and SiH3Cl, in which the film or its face changes"], "conditions": "Rh(acac)(CO)2 at 10 Pa for 2 s, then SiH3Cl at 100 Pa for 10 s, each followed by 5 s in vacuum.", "method": {"slab": "The slab was cut from the crystal at rev-vdW-DF2's lattice (a = 5.570, b = 3.107, c = 6.393 Å), and is 7.0 Å thick, with its lowest 50% of atoms held and Si outermost. In rev-vdW-DF2 it had the lowest surface energy of 38 endings of 9 low-index faces that aren't polar, each in its smallest cell, at chemical potentials midway between those of the film's equilibria with its two neighbouring solids.", "dft": "Plane-wave PAW DFT in our DFT code. Each adsorbed fragment and each step was calculated alone on a slab about 11 to 14 Å wide. Learned potentials proposed poses and paths, and rev-vdW-DF2 gave the structures and the adsorbates' harmonic vibrations. r²SCAN+rVV10, optB88-vdW and RPBE are single points on those. optB88-vdW is close kin to rev-vdW-DF2, so their agreement shows little. RPBE has no dispersion, and can leave a molecule unbound on those structures, which acts as a false barrier to its landing, so its kinetics means little for bulky precursors.", "network": "The steps were listed by rule: the loss of each ligand, the scissions of small fragments, chosen transfers of H and of ligands, and the ways to volatile products. A step outside that list may be faster. A metal complex or silane that any of our cycles doses is taken only in the pose in which it lands, even where a step makes it on the face. Some have a form that is lower by 0.2 to about 2 eV, so such a step can be far too slow. A larger ligand breaks down only by the one or two routes that a rough search with the learned potential PET-MAD found easiest, and takes H in one order. That choice matters: for one Ru precursor, adding other cycles' carbon fragments cut the growth 7 to 600 times, and the precursor's own deposition thousands of times.", "rates": "Harmonic transition-state theory, on the adsorbates' own modes less a saddle's lowest, with those under 50 cm⁻¹ raised to that, and ideal gases with their full entropy. There's no tunnelling, and equivalent paths count once. Diffusion and a molecule's landing in its adsorbed state are assumed to have no barrier. An atom joins or leaves a solid, with no barrier, as a bare adatom. On a flat face a lone one usually lies well above the solid, so the last ligand may leave more easily at a real step or island. A metal atom can also do so with one of the face's O, as at a kink, and in a further run with one halogen. Either can give etching, which may or may not be real. Where DFT's layers of a compound film's own elements, or of Al or Zn, gather into islands, atoms also pass straight between those and the solids, which can speed etching as well as growth, though a step's values are a lone adatom's. Other atoms first have to leave theirs.", "simulation": "Our own mean-field rate equations, with 15 sites a nm² and nothing fitted to measurements, ran from the clean face for up to 100 cycles. Residues can go on building up for thousands, so even a growth that isn't marked as still changing may later fall, or stop. By-products never return, one with a metal, Si or B but no C or H leaves no faster than its vapour pressure in that functional allows (where it isn't also a reactant, and the calculated solids and 100 Pa of O2 can make it up; RPBE's is often many powers of ten above the others', and can give false etching), and the face keeps its structure. In a cycle, residues stay on top and block the face, and a solid that their chemical potentials favour is only noted. The precursor was also run by itself, on the steps that all its cycles on this face share, and once more with its metal's carbides, nitrides, oxides and phosphides free to grow and one atomic layer of the film within reach. Any carbon of its own can also become graphite, with no barrier, in a third such run, and in no other. In those three its own O, and its N except on a nitride, are crowded as its other fragments are. No other solid has a surface of its own, so the model can miss the growth of an oxide that ends a real window. The cycles ended sooner only where they repeated exactly, or were very slow to integrate. Any others are marked as still changing if their deposit varied by over 5% plus 0.005 atoms a nm² in the last 30, unless they swing. A swing's mean can depend on the time steps. The metal and each calculated compound of the film's two elements can grow, with no barrier to nucleation or to mixing, though a bare metal atom reaches a compound only through its pure solid, and one atomic layer of the earlier film can react in each cycle, or in the whole of a reactant's run by itself. Many windows rest on that depth. Si or B that nothing takes up stays adsorbed, so its dose limits itself by assumption. Bare foreign adatoms that are under 1e-20 a site name no solid, unless the face also holds islands of them, or bare carbon chains. A gas whose solids weren't calculated is assumed to have another halide's vapour pressure: RhCl3 takes RhI3's. In rev-vdW-DF2 at 300 °C, 37 pairs of one metal's like chlorides, bromides and iodides, of which at least one was under 100 Pa, differed by a mean 0.8 powers of ten (6% of the free energy of vaporisation), and Mo's and Rh's fluorides by up to 4.", "crowding": "A fragment's binding weakens as in DFT's layers of it, or of one with the same two or more atoms other than H, and steeply beyond the densest, which a small cell can make too sharp for a large ligand. Any other, and NH3, is raised by the layer's spreading pressure times its van der Waals footprint, and if it's volatile by at most its binding. Any attraction in DFT's layers is left out, unless single atoms gather into islands. A gas with a calculated vapour pressure counts as volatile above 1e-4 Pa, a sharp switch that can itself start or stop the growth. Only this cycle's own layers lend their curves, so another cycle on this face may crowd the same fragment differently. A molecule that may lie on top of the layer takes almost no room, so one that evaporates slowly can pile up past a layer. A metal complex's saddle is raised as its reactants are, and any other by the mean of its two sides. There are no hydrogen bonds between unlike species, so NH3 and H2O are hindered too much. In 5678 of our rev-vdW-DF2 calculations of a fragment or a saddle in a layer of another, made after this rule was chosen, the mean rise was 0.52 eV, and 0.80 eV by this rule, whose mean error was 0.50 eV (77% of the rises' mean size). 40% of those layers were of O, CO, Cl or F, and 75% on pure metals. A full layer can jam, since a step's products need their whole size in it, which can give a false lack of growth. Growth can be very sensitive to those sizes: making one residue 7% smaller cut one cycle's a hundredfold, and giving fragments that differ only in H their own sizes, in place of one, moved some onsets by over 200 K, in several functionals alike. The model also assumes that H crowds only H, that bare metal atoms crowd only each other, that a co-reactant's own O, N, halogen, Si, B, Al or Zn species crowd only each other (but for O beside a halide or oxide precursor), and that all the rest crowd each other. In DFT's layers those groups do crowd each other. The assumption stands in for a real layer's defects and for reactions on top of it, so the groups' amounts can add up to more than a real face holds. One further run has a single group. Where a layer was calculated in two cells, and its lone fragment binds more strongly in the wider one than in the narrower, that gain is left out, as is any smaller repulsion."}, "checks_against_measurements": ["This model missed our pass mark against published processes (70% of each outcome right, and temperatures within 50 K, better than guessing their median and 75% in order). So did an earlier version, whose cases guided its changes. It ran at its own doses, on flat faces, and is fitted to no case, but wasn't built blind to any. Growth counted, self-limited or not, at any temperature that the paper tried, unless one foreign solid stayed favoured. The figures are rev-vdW-DF2's. Its new cases are too few for a pass. Of 6 processes that grew the metal, it grew it in 3, but all of those are just old cases with one more dose. In 6 that grew an oxide or a nitride, it grew no metal, but nothing else either. For 7 precursors, its temperatures of decomposition were a mean 219 K from the published ones (42% of the absolute temperature; +162 K with its sign), or 120 K (23%; +40 K) if their carbon can become graphite, against 85 K for guessing their median. Many of the published ones are only upper bounds, and one is disputed. On the old cases, which are no test of the changes, it grew the metal in 19 of the 24 that did (RPBE in 4, and rev-vdW-DF2 in 2 if every adsorbate crowds every other), and wrongly in 3 of the 11 that didn't. It was off by 78 K (16%; +58 K) in 18 lowest reported temperatures of growth, against 47 K for guessing, and by 267 K (50%; +255 K) in 8 of decomposition, or 126 K (24%; +37 K) with graphite, against 86 K. Temperatures outside 50 to 650 °C count as those ends, and without graphite 9 of the 15 precursors didn't decompose below 650 °C. Most of the processes that grew the metal burn the ligands of Ru, Rh or Ir, and none confirms the model's growth from a chloride, or of a silicide or an aluminide.", "Against the tabulated enthalpies of 26 whole reactions of 12 precursors (halides, carbonyls and RuO₄), for each molecule of precursor, the mean absolute error was 1.57 eV (47% of the mean size) in rev-vdW-DF2, 1.59 (47%) in r²SCAN+rVV10, 1.94 (57%) in optB88-vdW and 1.76 (52%) in RPBE. Every one was too far uphill in every method, so the methods' spread doesn't show this error. VASP repeated three of them in all but RPBE, and was a further 0.05 to 0.36 eV uphill (2% to 13% of the error). In rev-vdW-DF2, 93 differences between them of over 0.3 eV (5.1 on average) were 15% off, and 95% had the right sign. So rev-vdW-DF2 missed our pass mark (0.5 eV and 15%). For 3 that burn two precursors' ligands, the mean absolute error was 5.53 eV (8.9% of the mean size) in rev-vdW-DF2, 4.46 (7.1%) in r²SCAN+rVV10, 5.67 (9.1%) in optB88-vdW and 4.88 (7.8%) in RPBE. So rev-vdW-DF2 missed our pass mark (the same).", "Against 15 barriers of small molecules on Ru, Rh, Ir and NiAl, derived from measurements (three are those of functionals that match molecular beams, one of them RPBE), the mean absolute error was 0.41 eV (46% of the mean size) in rev-vdW-DF2, 0.50 (55%) in r²SCAN+rVV10, 0.35 (39%) in optB88-vdW and 0.16 (18%) in RPBE. On average rev-vdW-DF2 put the 7 from the gas 0.56 eV (77%) too low, the 5 splittings on the surface 0.29 eV (31%) too low and the 3 recombinations 0.28 eV (22%) too high. In rev-vdW-DF2, 29 differences between them of over 0.2 eV (0.87 on average) were 58% off, and 86% had the right sign. So rev-vdW-DF2 missed our pass mark (0.2 eV and 25%, with differences under 50% off and 85% right in sign). RPBE met it. Trends between faces are barely tested. No measured case had a halogen, a precursor or a large ligand, or was on Mo or a silicide.", "Against 9 binding energies of H, O and small molecules on Ru, Rh and Ir, derived from measurements, the mean absolute error was 0.33 eV (29% of the mean size) in rev-vdW-DF2, 0.49 (43%) in r²SCAN+rVV10, 0.33 (29%) in optB88-vdW and 0.29 (25%) in RPBE. In rev-vdW-DF2, all of them were too strong. RPBE's error is mostly that of NH₃ and two alkanes, which it binds too weakly or not at all. In rev-vdW-DF2, 7 differences between them of over 0.2 eV (0.61 on average) were 25% off, and 100% had the right sign. So rev-vdW-DF2 missed our pass mark (0.2 eV and 25%, with differences under 50% off and 85% right in sign). Trends between faces are barely tested. No measured case had a halogen, a precursor or a large ligand, or was on Mo or a compound."], "this_network": {"fragments": 83, "steps": {"with a saddle": 115, "with no saddle on their lowest proposed path": 2, "with an estimated top": 4, "dropped, since a fragment of theirs falls apart by itself": 1}, "layers": 17}, "how_steps_are_given": "Each functional's list is the reaction energy and the barrier (electronic, in eV), and log10 of the rate constant per second at 200, 300 and 400 °C. All are for the bare face, and count from reactants that lie apart, so crowding changes them. A rate is the constant times each reactant's coverage, and a landing's is for one site at its dose's pressure. The bonds and the prefactor are rev-vdW-DF2's, and the prefactor goes with the electronic barrier at 300 °C. The lists of fastest steps rank only scissions, chosen transfers and desorption, and not additions or most other reverse steps, which may be faster.", "cycle": {"simulation": "rev-vdW-DF2's at 400 °C", "outcome": "self-limited growth, with solid SiO2 favoured", "its last cycle's balance for each Rh atom, to two figures, without traces but with side reactions, which an endless supply of gas can make huge": "Rh(acac)(CO)2(g) + 2.7 SiH3Cl(g) → 0.33 Rh3Si4(s) + 0.79 CH3CCH(g) + 1.3 SiCl2(g) + CH2CO(g) + 0.19 CO2(g) + 0.21 C2H2(g) + 2 CO(g) + 4.1 H2(g) + 0.6 H2O(g)", "route": "One closed route along that cycle's net flows, for one unit of Rh3Si4. Others run beside it, so its net reaction needn't be the balance.", "net": {"reaction": "3 Rh(acac)(CO)2(g) + 8 SiH3Cl(g) → Rh3Si4(s) + 3 CH3CCH(g) + 4 SiCl2(g) + 3 CH2CO(g) + 6 CO(g) + 21/2 H2(g) + 3 H2O(g)", "electronic energy, and free energy at 200, 300 and 400 °C with each gas at 1 bar, in eV": {"rev-vdW-DF2": [13.01, -0.64, -3.21, -5.77], "r²SCAN+rVV10": [15.06, 1.41, -1.16, -3.72], "optB88-vdW": [13.65, -0.01, -2.58, -5.14], "RPBE": [12.16, -1.49, -4.06, -6.62]}, "agreement": "The functionals agree on the sign at 300 °C, where they differ by up to 2.90 eV, or 105% of its mean size.", "by_other_methods": {"about": "Enthalpy at 298 K, partly from measurement. The gases and the solid's free atoms are in each method, in Gaussians, with rev-vdW-DF2's vibrations. The atoms condense by their elements' measured enthalpies of sublimation (CRC Handbook, 2000), and a compound forms from its elements in rev-vdW-DF2. It has no spin–orbit coupling, whose lowering of a heavy atom would put deposition further downhill. No rate or simulation uses it. Against the tabulated enthalpies of 12 reductions of gaseous halides and oxides by H₂, the mean absolute error was 0.46 eV (20% of the mean size) in ωB97M-V, 0.55 (23%) in ωB97M(2) and 0.35 (15%) in CCSD(T). So ωB97M-V missed our pass mark (0.5 eV and 15%). On the 26 reactions by which the slabs' methods were checked, the mean absolute error was 0.72 eV (21% of the mean size) in ωB97M-V, 0.85 (25%) in ωB97M(2) and 0.32 (9.4%) in CCSD(T). On the 3 that burn ligands, the mean absolute error was 1.68 eV (2.7% of the mean size) in ωB97M-V, 1.68 (2.7%) in ωB97M(2) and 0.32 (2.1%) in CCSD(T) (on the 1 that gave a value). No scored case had Rh or Ir.", "enthalpy_at_25_°C_eV": {"CCSD(T)": 9.73, "ωB97M-V": 8.9, "ωB97M(2)": 10.87}}}, "doses": [{"dose": "Rh(acac)(CO)2", "sum": "3 Rh(acac)(CO)2(g) + 4 Si* → Rh3Si4(s) + 3 CH3C(CH)O* + 3 CH2CO(g) + 6 CO(g) + 3/2 H2(g)", "steps": [{"step": "Rh(acac)(CO)2(g) → Rh(acac)(CO)2*", "times": "3", "rev-vdW-DF2": [-2.92, 0.0, 3.7, 3.7, 3.6], "r²SCAN+rVV10": [-3.29, 0.0, 3.7, 3.7, 3.6], "optB88-vdW": [-2.93, 0.0, 3.7, 3.7, 3.6], "RPBE": [-0.91, 0.0, 3.7, 3.7, 3.6]}, {"step": "Rh(acac)(CO)2* → Rh(CO)2* + acac*", "times": "3", "rev-vdW-DF2": [-0.92, 0.1, 11.7, 11.9, 12.0], "r²SCAN+rVV10": [-0.94, 0.17, 10.9, 11.3, 11.5], "optB88-vdW": [-0.85, 0.05, 12.2, 12.3, 12.4], "RPBE": [-0.64, 0.0, 13.0, 13.0, 13.0], "bonds_at_the_saddle": "Rh–O 2.37 Å", "log10_prefactor": 12.8}, {"step": "acac* → CH3C(O)CHC(CH2)O* + H*", "times": "3", "rev-vdW-DF2": [-0.22, 0.57, 9.1, 10.0, 10.5], "r²SCAN+rVV10": [-0.25, 0.61, 8.7, 9.6, 10.2], "optB88-vdW": [-0.34, 0.51, 9.7, 10.4, 10.9], "RPBE": [-0.31, 0.51, 9.7, 10.4, 10.9], "bonds_at_the_saddle": "C–H 1.71 Å", "log10_prefactor": 14.9}, {"step": "CH3C(O)CHC(CH2)O* → CH3C(CH)O* + CH2CO*", "times": "3", "rev-vdW-DF2": [0.45, 1.24, -0.1, 2.2, 3.7], "r²SCAN+rVV10": [0.34, 1.3, -0.7, 1.6, 3.3], "optB88-vdW": [0.6, 1.35, -1.3, 1.2, 2.9], "RPBE": [0.26, 1.23, 0.1, 2.3, 3.8], "bonds_at_the_saddle": "C–C 2.13 Å", "log10_prefactor": 13.1}, {"step": "Rh(CO)2* → Rh(CO)* + CO*", "times": "3", "rev-vdW-DF2": [0.56, 0.96, 2.6, 4.3, 5.6], "r²SCAN+rVV10": [0.66, 1.05, 1.6, 3.5, 4.9], "optB88-vdW": [0.55, 0.87, 3.5, 5.1, 6.2], "RPBE": [0.63, 5.1, 6.4, 7.3], "bonds_at_the_saddle": "Rh–C 2.52 Å", "log10_prefactor": 12.8}, {"step": "CH2CO* → CH2CO(g)", "times": "3", "rev-vdW-DF2": [1.69, 1.69, 1.0, 4.0, 6.1], "r²SCAN+rVV10": [1.94, 1.94, -1.6, 1.8, 4.2], "optB88-vdW": [1.63, 1.63, 1.7, 4.6, 6.6], "RPBE": [0.87, 0.87, 9.8, 11.2, 12.3], "log10_prefactor": 18.9}, {"step": "Rh(CO)* → Rh* + CO*", "times": "3", "rev-vdW-DF2": [0.85, 1.24, -0.5, 1.8, 3.4], "r²SCAN+rVV10": [0.98, 1.32, -1.3, 1.1, 2.9], "optB88-vdW": [0.84, 1.16, 0.4, 2.5, 4.0], "RPBE": [0.93, 1.08, 1.3, 3.3, 4.7], "bonds_at_the_saddle": "Rh–C 2.69 Å", "log10_prefactor": 12.7}, {"step": "CO* → CO(g)", "times": "6", "rev-vdW-DF2": [1.28, 1.28, 3.1, 5.3, 6.8], "r²SCAN+rVV10": [1.32, 1.32, 2.7, 5.0, 6.5], "optB88-vdW": [1.23, 1.23, 3.6, 5.7, 7.2], "RPBE": [0.81, 0.81, 8.1, 9.4, 10.4], "log10_prefactor": 16.6}, {"step": "2 H* → H2*", "times": "3/2", "note": "Its top is the highest of several saddles.", "rev-vdW-DF2": [0.52, 0.73, 6.4, 7.7, 8.5], "r²SCAN+rVV10": [0.69, 0.84, 5.3, 6.7, 7.7], "optB88-vdW": [0.55, 0.88, 4.9, 6.4, 7.5], "RPBE": [0.46, 0.84, 5.3, 6.7, 7.7], "bonds_at_the_saddle": "H–H 1.30 Å", "log10_prefactor": 14.1}, {"step": "H2* → H2(g)", "times": "3/2", "rev-vdW-DF2": [0.05, 0.05, 11.7, 11.7, 11.6], "r²SCAN+rVV10": [0.05, 0.05, 11.7, 11.7, 11.6], "optB88-vdW": [0.07, 0.07, 11.6, 11.5, 11.5], "RPBE": [-0.01, 0.0, 12.4, 12.3, 12.1], "log10_prefactor": 12.2}, {"step": "Rh* → Rh(s)", "times": "3", "reaction_energy_eV": {"rev-vdW-DF2": -0.7, "r²SCAN+rVV10": -0.77, "optB88-vdW": -0.65, "RPBE": -0.54}}, {"step": "3/4 Rh(s) + Si* → 1/4 Rh3Si4(s)", "times": "4", "reaction_energy_eV": {"rev-vdW-DF2": -0.84, "r²SCAN+rVV10": -1.01, "optB88-vdW": -0.78, "RPBE": -0.84}}]}, {"dose": "SiH3Cl", "sum": "3 CH3C(CH)O* + 8 SiH3Cl(g) → 3 CH3CCH(g) + 4 SiCl2(g) + 9 H2(g) + 3 H2O(g) + 4 Si*", "steps": [{"step": "CH3C(CH)O* → CH3C(C)O* + H*", "times": "3", "rev-vdW-DF2": [0.83, 1.4, -0.4, 2.0, 3.7], "r²SCAN+rVV10": [0.82, 1.44, -0.8, 1.7, 3.4], "optB88-vdW": [0.81, 1.46, -1.0, 1.5, 3.3], "RPBE": [0.82, 1.51, -1.5, 1.1, 2.9], "bonds_at_the_saddle": "C–H 1.64 Å", "log10_prefactor": 14.3}, {"step": "CH3C(C)O* → CH3CC* + O*", "times": "3", "rev-vdW-DF2": [0.67, 1.56, -2.3, 0.6, 2.6], "r²SCAN+rVV10": [0.71, 1.67, -3.4, -0.4, 1.8], "optB88-vdW": [0.61, 1.42, -0.8, 1.8, 3.6], "RPBE": [0.74, 1.46, -1.2, 1.5, 3.3], "bonds_at_the_saddle": "C–O 2.23 Å", "log10_prefactor": 14.3}, {"step": "SiH3Cl(g) → SiH3Cl*", "times": "8", "rev-vdW-DF2": [-0.61, 0.0, 5.0, 5.0, 4.9], "r²SCAN+rVV10": [-0.69, 0.0, 5.0, 5.0, 4.9], "optB88-vdW": [-0.55, 0.0, 5.0, 5.0, 4.9], "RPBE": [0.08, 0.08, 0.8, 1.1, 1.4]}, {"step": "SiH3Cl* → SiH2Cl* + H*", "times": "8", "rev-vdW-DF2": [-1.09, 0.18, 10.7, 11.1, 11.3], "r²SCAN+rVV10": [-1.2, 0.2, 10.5, 10.9, 11.1], "optB88-vdW": [-1.06, 0.13, 11.2, 11.5, 11.6], "RPBE": [-0.97, 0.17, 10.8, 11.1, 11.4], "bonds_at_the_saddle": "Si–H 1.59 Å", "log10_prefactor": 12.6}, {"step": "SiH2Cl* → SiHCl* + H*", "times": "8", "rev-vdW-DF2": [-0.07, 0.4, 9.8, 10.4, 10.9], "r²SCAN+rVV10": [-0.1, 0.44, 9.3, 10.0, 10.6], "optB88-vdW": [-0.13, 0.41, 9.6, 10.3, 10.8], "RPBE": [-0.14, 0.37, 10.1, 10.7, 11.2], "bonds_at_the_saddle": "Si–H 2.38 Å", "log10_prefactor": 13.9}, {"step": "SiHCl* → SiCl* + H*", "times": "8", "rev-vdW-DF2": [0.07, 8.4, 9.2, 9.8], "r²SCAN+rVV10": [0.09, 0.53, 8.0, 8.9, 9.5], "optB88-vdW": [0.06, 0.57, 7.6, 8.6, 9.3], "RPBE": [-0.14, 0.35, 9.9, 10.5, 10.9], "bonds_at_the_saddle": "Si–H 1.99 Å", "log10_prefactor": 13.5}, {"step": "CH3CC* + H* → CH3CCH*", "times": "3", "rev-vdW-DF2": [-0.6, 0.58, 7.1, 8.2, 8.9], "r²SCAN+rVV10": [-0.57, 0.63, 6.7, 7.8, 8.6], "optB88-vdW": [-0.63, 0.66, 6.3, 7.5, 8.3], "RPBE": [-0.59, 0.69, 6.0, 7.2, 8.1], "bonds_at_the_saddle": "C–H 1.60 Å", "log10_prefactor": 13.3}, {"step": "CH3CCH* → CH3CCH(g)", "times": "3", "rev-vdW-DF2": [2.09, 2.09, -3.6, 0.1, 2.7], "r²SCAN+rVV10": [2.29, 2.29, -5.8, -1.7, 1.2], "optB88-vdW": [2.06, 2.06, -3.3, 0.4, 2.9], "RPBE": [1.3, 1.3, 4.8, 7.1, 8.6], "log10_prefactor": 18.5}, {"step": "SiCl* → Cl* + Si*", "times": "4", "rev-vdW-DF2": [-0.34, 0.39, 8.2, 8.9, 9.4], "r²SCAN+rVV10": [-0.35, 0.46, 7.4, 8.3, 8.9], "optB88-vdW": [-0.38, 0.4, 8.0, 8.7, 9.3], "RPBE": [-0.28, 7.1, 8.0, 8.6], "bonds_at_the_saddle": "Si–Cl 2.31 Å", "log10_prefactor": 12.3}, {"step": "SiCl* + Cl* → SiCl2*", "times": "4", "rev-vdW-DF2": [0.04, 0.33, 9.0, 9.6, 10.0], "r²SCAN+rVV10": [0.01, 0.33, 9.0, 9.6, 10.0], "optB88-vdW": [0.05, 0.35, 8.8, 9.4, 9.9], "RPBE": [0.3, 0.52, 6.9, 7.9, 8.6], "bonds_at_the_saddle": "Si–Cl 3.46 Å", "log10_prefactor": 12.5}, {"step": "SiCl2* → SiCl2(g)", "times": "4", "rev-vdW-DF2": [2.71, 2.71, -10.9, -6.1, -2.8], "r²SCAN+rVV10": [3.11, 3.11, -15.2, -9.6, -5.7], "optB88-vdW": [2.66, 2.66, -10.4, -5.7, -2.4], "RPBE": [1.89, 1.89, -2.3, 1.0, 3.3], "log10_prefactor": 17.7}, {"step": "2 H* → H2*", "times": "9", "values": "as above"}, {"step": "H2* → H2(g)", "times": "9", "values": "as above"}, {"step": "H* + O* → OH*", "times": "3", "rev-vdW-DF2": [-1.08, 0.44, 9.0, 9.7, 10.2], "r²SCAN+rVV10": [-1.16, 0.5, 8.4, 9.2, 9.8], "optB88-vdW": [-1.0, 0.54, 7.9, 8.8, 9.5], "RPBE": [-1.16, 0.42, 9.2, 9.9, 10.4], "bonds_at_the_saddle": "O–H 1.62 Å", "log10_prefactor": 13.6}, {"step": "OH* + H* → H2O*", "times": "3", "rev-vdW-DF2": [0.85, 1.15, 1.0, 3.0, 4.5], "r²SCAN+rVV10": [0.95, 1.26, -0.2, 2.0, 3.6], "optB88-vdW": [0.98, 1.3, -0.6, 1.7, 3.3], "RPBE": [0.91, 1.28, -0.4, 1.9, 3.5], "bonds_at_the_saddle": "O–H 1.26 Å", "log10_prefactor": 13.1}, {"step": "H2O* → H2O(g)", "times": "3", "rev-vdW-DF2": [0.65, 0.65, 9.1, 10.1, 10.8], "r²SCAN+rVV10": [0.77, 0.77, 7.9, 9.1, 10.0], "optB88-vdW": [0.63, 0.63, 9.3, 10.3, 11.0], "RPBE": [0.27, 0.27, 13.0, 13.1, 13.1], "log10_prefactor": 15.9}]}]}, "competing_reactions": {"fastest_steps_of_each_reactant_and_ligand": {"Rh(acac)(CO)2*": [{"step": "Rh(acac)(CO)2* → Rh(CO)2* + acac*", "values": "as above"}, {"step": "Rh(acac)(CO)2* → Rh(CH3C(O)CHC(CH2)O)(CO)2* + H*", "rev-vdW-DF2": [-0.12, 0.38, 10.0, 10.5, 10.8], "r²SCAN+rVV10": [-0.19, 0.33, 10.5, 10.9, 11.2], "optB88-vdW": [-0.18, 0.33, 10.5, 10.9, 11.2], "RPBE": [-0.19, 0.32, 10.7, 11.0, 11.3], "bonds_at_the_saddle": "C–H 1.53 Å", "log10_prefactor": 13.8}, {"step": "Rh(acac)(CO)2* + H* → Rh(CO)2* + Hacac*", "note": "Its top isn't a converged saddle, but is held where a learned potential's was.", "rev-vdW-DF2": [-0.41, 6.6, 7.8, 8.7], "r²SCAN+rVV10": [-0.35, 0.8, 5.8, 7.1, 8.1], "optB88-vdW": [-0.39, 0.83, 5.4, 6.8, 7.8], "RPBE": [-0.5, 0.69, 6.9, 8.1, 8.9], "log10_prefactor": 14.2}, {"step": "Rh(acac)(CO)2* → Rh(acac)(CO)2(g)", "rev-vdW-DF2": [2.92, 2.92, -12.3, -6.9, -3.2], "r²SCAN+rVV10": [3.29, 3.29, -16.2, -10.2, -6.0], "optB88-vdW": [2.93, 2.93, -12.4, -7.0, -3.3], "RPBE": [0.91, 0.91, 9.1, 10.7, 11.8], "log10_prefactor": 18.7}], "SiH3Cl*": [{"step": "SiH3Cl* → SiH3* + Cl*", "rev-vdW-DF2": [-1.13, 0.0, 12.2, 12.2, 12.2], "r²SCAN+rVV10": [-1.23, 0.01, 12.1, 12.1, 12.1], "optB88-vdW": [-1.12, 0.01, 12.1, 12.1, 12.1], "RPBE": [-1.08, 0.04, 11.8, 11.9, 11.9], "bonds_at_the_saddle": "Si–Cl 2.14 Å", "log10_prefactor": 12.2}, {"step": "SiH3Cl* → SiH2Cl* + H*", "values": "as above"}, {"step": "SiH3Cl* → SiH3Cl(g)", "rev-vdW-DF2": [0.61, 0.61, 9.8, 10.8, 11.5], "r²SCAN+rVV10": [0.69, 0.69, 8.9, 10.1, 10.9], "optB88-vdW": [0.55, 0.55, 10.4, 11.3, 11.9], "RPBE": [-0.08, 0.0, 13.0, 13.1, 13.1], "log10_prefactor": 16.2}], "acac*": [{"step": "acac* → CH3C(O)CHC(CH2)O* + H*", "values": "as above"}], "CO*": [{"step": "CO* → CO(g)", "values": "as above"}, {"step": "CO* → C* + O*", "rev-vdW-DF2": [1.58, 2.48, -13.8, -9.2, -6.0], "r²SCAN+rVV10": [1.52, 2.57, -14.7, -10.0, -6.7], "optB88-vdW": [1.5, 2.41, -13.0, -8.6, -5.5], "RPBE": [1.65, 2.48, -13.8, -9.2, -6.0], "bonds_at_the_saddle": "C–O 2.26 Å", "log10_prefactor": 12.6}]}, "the_precursor_alone": {"about": "One dose and purge of the precursor on the clean face at 400 °C, in rev-vdW-DF2's simulation.", "gases_given_off_less_taken_up_per_nm2": {"CO(g)": 13, "Rh(acac)(CO)2(g)": -6.3, "CH2CO(g)": 6.2, "H2(g)": 4.1, "CH3CCH(g)": 1.3, "CH3(g)": 0.03, "H2O(g)": 0.018}, "left_on_each_nm2": {"CH3C(CH)O*": 2.9, "CH3C(C)O*": 2.1, "O*": 1.3}, "one_of_its_routes": "3/2 RhSi(s) + Rh(acac)(CO)2(g) → 1/2 Rh5Si3(s) + CH3C(CH)O* + CH2CO(g) + 2 CO(g) + 1/2 H2(g)", "steps": [{"step": "Rh(acac)(CO)2(g) → Rh(acac)(CO)2*", "values": "as above"}, {"step": "Rh(acac)(CO)2* → Rh(CO)2* + acac*", "values": "as above"}, {"step": "acac* → CH3C(O)CHC(CH2)O* + H*", "values": "as above"}, {"step": "CH3C(O)CHC(CH2)O* → CH3C(CH)O* + CH2CO*", "values": "as above"}, {"step": "Rh(CO)2* → Rh(CO)* + CO*", "values": "as above"}, {"step": "CH2CO* → CH2CO(g)", "values": "as above"}, {"step": "Rh(CO)* → Rh* + CO*", "values": "as above"}, {"step": "CO* → CO(g)", "times": "2", "values": "as above"}, {"step": "2 H* → H2*", "times": "1/2", "values": "as above"}, {"step": "H2* → H2(g)", "times": "1/2", "values": "as above"}, {"step": "Rh* → Rh(s)", "values": "as above"}, {"step": "5/2 RhSi(s) → 1/2 Rh5Si3(s) + Si*", "times": "3/5", "reaction_energy_eV": {"rev-vdW-DF2": 0.69, "r²SCAN+rVV10": 0.85, "optB88-vdW": 0.67, "RPBE": 0.67}}, {"step": "3/4 Rh(s) + Si* → 1/4 Rh3Si4(s)", "times": "4/3", "values": "as above"}, {"step": "5/11 Rh3Si4(s) → 3/11 Rh5Si3(s) + Si*", "times": "11/15", "reaction_energy_eV": {"rev-vdW-DF2": 0.23, "r²SCAN+rVV10": 0.37, "optB88-vdW": 0.22, "RPBE": 0.23}}]}, "by_thermodynamics": {"about": "Each reactant's most favourable overall reaction by itself or with the film, whatever its rate, among the calculated solids and this network's gases, by rev-vdW-DF2's free energy at 300 °C.", "Rh(acac)(CO)2": {"reaction": "13/2 RhSi(s) + Rh(acac)(CO)2(g) → 3/2 Rh5Si3(s) + 2 SiO2(s) + 21/4 C(s) + 7/4 CH4(g)", "electronic energy, and free energy at 200, 300 and 400 °C with each gas at 1 bar, in eV": {"rev-vdW-DF2": [-10.67, -10.49, -10.44, -10.39], "r²SCAN+rVV10": [-11.58, -11.4, -11.36, -11.3], "optB88-vdW": [-11.12, -10.94, -10.9, -10.84], "RPBE": [-8.37, -8.19, -8.15, -8.1]}, "agreement": "The functionals agree on the sign at 300 °C, where they differ by up to 3.21 eV, or 31% of its mean size."}, "SiH3Cl": {"reaction": "9/4 RhSi(s) + SiH3Cl(g) → 3/4 Rh3Si4(s) + 1/4 SiCl4(g) + 3/2 H2(g)", "electronic energy, and free energy at 200, 300 and 400 °C with each gas at 1 bar, in eV": {"rev-vdW-DF2": [-0.23, -0.56, -0.61, -0.68], "r²SCAN+rVV10": [-0.24, -0.56, -0.62, -0.68], "optB88-vdW": [-0.14, -0.47, -0.52, -0.59], "RPBE": [-0.05, -0.38, -0.44, -0.5]}, "agreement": "The functionals agree on the sign at 300 °C, where they differ by up to 0.18 eV, or 33% of its mean size."}}, "decomposition_in_the_gas": {"method": "Single points in Gaussian bases in our DFT code, on PBE0-D3(BJ) structures, for the single steps that a search with the learned potential OrbMol-v2 found likeliest. Saddles have transition-state theory's rates, and bonds that break without one a ceiling, from rejoining at every collision. The rates are for 10 Pa of the vapour in 100 Pa of N2, and are forward ones alone, so less is lost where the products rejoin. Surfaces, chains and routes of several steps aren't counted, and can be far faster. Against 5 measured rates of silanes' and aluminium alkyls' eliminations at high pressure, the rates were off by a mean factor of 18.1 in ωB97M-V, 19.8 in PBE0-D3(BJ) and 86.0 in r²SCAN-D4. As free-energy barriers, in ωB97M-V, 8 differences between them of over 0.2 eV (0.68 on average) were 29% off, and 100% had the right sign. So ωB97M-V missed our pass mark (tenfold, with differences under 50% off and 85% right in sign). No transition metal's rate was checked, nor the slowing at low pressure. These rates aren't in the simulation.", "Rh(acac)(CO)2": {"no_result": "It isn't given here."}, "SiH3Cl": {"fastest_at_400_°C": "SiH3Cl → SiHCl + H2", "log10 of the calculated channels' forward rate per second at 200, 300 and 400 °C": {"ωB97M-V": [-16.1, -11.2, -7.7], "PBE0-D3(BJ)": [-14.9, -10.2, -6.9], "r²SCAN-D4": [-14.4, -9.8, -6.6], "ωB97M(2)": [-17.2, -12.1, -8.5], "CCSD(T)": [-16.5, -11.5, -8.0]}}}}, "simulated_growth": {"about": "Simulated every 25 °C. Growth is the metal's atoms a nm² in the last cycle, and counts from 0.15. It's unlimited, as in chemical vapour deposition, if it's over 30 or if a dose of the precursor by itself still deposits over a quarter as much after 200 to 1,900 s of it, on the shared steps, which lack any traps or routes that this cycle's add. That deposit may then still be changing, by tenfold or more. What one reactant deposits otherwise is named at about that share, and etching is a net loss of the metal. Such rates assume an endless supply of gas. Self-limited growth needn't be saturated, since the cycle may clear the residues that stop a reactant by itself. A window is where growth is self-limited, the metal's share of the deposit is within 9 at.% of the film's, the precursor doesn't go on depositing with its residues, and no foreign solid is named. One is named only if it's favoured at the end of every dose (in unlimited growth, of the precursor's), among the elements and the incomplete set of compounds, nearly all binary, that were calculated. The face also has to hold over one atom a nm² of each of its foreign elements, even if only in whole ligands, so a solid may be favoured within a window too. Of several, the one that gains most for each of its atoms is named, though another may be more stable. Where the cycles swing, and no solid passes that test in all of them, one that passes it in over half of them is named. Here the precursor by itself gets up to 2,900 s, which end in up to 600 doses of 2 s. Wherever growth passed those tests as self-limited, up to five cycles were also run with the precursor's dose 100 times as long, and likewise with that of any co-reactant with Al or Zn. The precursor's part of a deposit is its metal, and that co-reactant's is all the rest. Unless that part was then under 4.5 atoms a nm², or under 7.5 times the usual growth, whole runs followed with the dose 10 and 100 times as long, and one that swings gives its mean. A rise from one length to the next is steep if each usual dose's length adds over 0.15 atoms a nm², and over a quarter of the usual growth. Growth doesn't count as self-limited where that part passes 45 atoms a nm² (80 for the precursor on a metal, with a co-reactant of Si or B, or with one of Al or Zn where the precursor alone deposits under 0.15) with or after a steep rise, even if it then levels off. Where the hundredfold dose gave under 45, but over 13.5 and over 22.5 times the usual growth, a dose 1,000 times as long was run too, which counts only if its own rise is steep. All those runs start from the clean face, which a longer dose can poison sooner, so a rise can be missed. The amounts are given up to 400 °C, and not for the further runs. All four functionals put every checked deposition from a halide, a carbonyl or RuO4 too far uphill, by about half of its enthalpy's mean size, so a lack of growth, or etching, may be false even where they agree.", "doubt": "At 525 to 650 °C in rev-vdW-DF2; 650 °C in r²SCAN+rVV10; 425 to 650 °C in RPBE the deposit's ratio of Si to Rh is over an eighth off 1, so some or all of it is another silicide or the metal, though it counts as RhSi. Any metal from the precursor by itself grows at this compound face's rates, though it would soon cover the face, so such growth may be false. As the precursor lands, a ligand already lets go of much of its hold on the metal, so its binding includes that, and its first barriers aren't those of the whole molecule. Whether a search finds such a form is partly chance, and can make similar precursors' binding differ by over 2 eV. The precursor's carbon has no sink in the model's main runs, so any that stays shuts the face, and limits the growth by assumption. A lack of deposition by the precursor alone, or a window's upper end, is therefore no sign that it's stable. In the other limit, if its carbon can also become graphite with no barrier, which may be too easy, the precursor alone first goes on depositing at 575 °C in rev-vdW-DF2. Only bare C atoms and chains become graphite, so any other fragments can jam the face, and delay that by over 100 K. At 375 °C in rev-vdW-DF2; 350 °C in r²SCAN+rVV10 the cycles don't settle, but swing, and their mean is given. Such swings need the model's uniform layer, and may not be real. Near or below the simulated amounts of O*, DFT's layers rebuild the face or react, so their saturation is unsure, and a real face may go on reacting.", "rev-vdW-DF2": {"°C": [100, 150, 200, 250, 300, 350, 400], "Rh in a cycle": [0, 0, 0, 0, 0, 0, 3.8], "Si in a cycle": [0, 0, 0, 0, 0, 0, 5.1], "Rh from the precursor alone, with no sink for its carbon": [0, 0, 0, 0, 0, 0, 0], "Rh from the precursor alone, if its residues can form solids, and its carbon graphite, with no barrier": [0, 0, 0, 0, 0, 0, 0], "still_changing_in_the_last_cycle": "150 °C", "earlier_cycles_that_did_grow_where_the_last_doesn't,_if_ten_or_more": {"175 °C": 13}, "where_the_layer_swings_from_cycle_to_cycle_so_that_the_last_ones'_mean_is_given": "375 °C", "C left in broken ligands by its first dose": [9.6, 8.8, 9.4, 19, 19, 18, 15], "at_350_°C_where_the_cycles_give_no_growth": {"left_on_each_nm2": {"Si*": 16, "CH3C(CH)O*": 5.6, "CH3C(C)O*": 0.1, "SiOC(CH3)(CHC(CH3)(O))*": 0.083}}}, "r²SCAN+rVV10": {"°C": [100, 150, 200, 250, 300, 350, 400], "Rh in a cycle": [0, 0.012, 0, 0, 0, 0.026, 0.34], "Si in a cycle": [0, 0.016, 0, 0, 0, 0.035, 0.46], "Rh from the precursor alone, with no sink for its carbon": [0, 0, 0, 0, 0, 0, 0], "Rh from the precursor alone, if its residues can form solids, and its carbon graphite, with no barrier": [0, 0, 0, 0, 0, 0, 0], "still_changing_in_the_last_cycle": "175 and 375 to 400 °C", "earlier_cycles_that_did_grow_where_the_last_doesn't,_if_ten_or_more": {"200 °C": 15}, "where_the_layer_swings_from_cycle_to_cycle_so_that_the_last_ones'_mean_is_given": "350 and 500 °C", "C left in broken ligands by its first dose": [9.7, 9.5, 7.4, 12, 18, 18, 9.8], "at_350_°C_where_the_cycles_give_no_growth": {"left_on_each_nm2": {"Si*": 16, "CH3C(CH)O*": 4.4, "CH3C(C)O*": 0.87, "O*": 0.62}}}, "optB88-vdW": {"°C": [100, 150, 200, 250, 300, 350, 400], "Rh in a cycle": [0.015, 0, 0, 0, 0, 0, 0], "Si in a cycle": [0.02, 0, 0, 0, 0, 0, 0], "Rh from the precursor alone, with no sink for its carbon": [0, 0, 0, 0, 0, 0, 0], "Rh from the precursor alone, if its residues can form solids, and its carbon graphite, with no barrier": [0, 0, 0, 0, 0, 0, 0], "still_changing_in_the_last_cycle": "325 and 375 to 475 °C", "earlier_cycles_that_did_grow_where_the_last_doesn't,_if_ten_or_more": {"125 °C": 10, "350 °C": 11, "375 °C": 19, "400 °C": 19}, "C left in broken ligands by its first dose": [9.9, 10, 19, 16, 19, 17, 0.63], "at_400_°C_where_the_cycles_give_no_growth": {"left_on_each_nm2": {"Si*": 16, "O*": 13, "CH3C(C)O*": 0.11, "CH3C(CH)O*": 0.056}, "most_limiting_step": "OH* + H* → H2O*, in the dose and purge of SiH3Cl. Its barrier on the bare face is 1.30 eV. Made ten times faster both ways, it raises the growth a few cycles later from 0.0015 to 0.025, the most of 19 tried that pile up no residue. Over the last 20 of 200 more cycles the mean growth is 4 with that haste, and 0.00034 without."}}, "RPBE": {"°C": [100, 150, 200, 250, 300, 350, 400], "Rh in a cycle": [0, 0, 0, 0.017, 0.24, 1.4, 4.3], "Si in a cycle": [0, 0, 0.0081, 0.023, 0.31, 1.9, 5.0], "Rh from the precursor alone, with no sink for its carbon": [0, 0, 0, 0, 0, 0, 0], "Rh from the precursor alone, if its residues can form solids, and its carbon graphite, with no barrier": [0, 0, 0, 0, 0, 0, 0], "still_changing_in_the_last_cycle": "75 and 200 °C", "earlier_cycles_that_did_grow_where_the_last_doesn't,_if_ten_or_more": {"125 °C": 10, "275 °C": 11}, "C left in broken ligands by its first dose": [3.4, 4.5, 12, 17, 16, 13, 4.5], "at_275_°C_where_the_cycles_give_no_growth": {"left_on_each_nm2": {"Si*": 13, "OH*": 4.9, "CH3C(CH)O*": 0.087}, "most_limiting_step": "OH* + H* → H2O*, in the dose and purge of SiH3Cl. Its barrier on the bare face is 1.28 eV. Made ten times faster both ways, it raises the growth a few cycles later from 0.093 to 1, the most of 22 tried that pile up no residue. Over the last 20 of 200 more cycles the mean growth is 0.94 with that haste, and 0.093 without."}}, "rev-vdW-DF2, if every adsorbate crowds every other": {"50 to 75 °C": "no growth of RhSi", "100 °C": "no growth of RhSi, with solid SiO2 favoured", "125 °C": "no growth of RhSi, with solid C favoured", "150 to 375 °C": "no growth of RhSi, with solid SiO2 favoured", "400 °C": "no growth of RhSi, with solid SiC favoured", "425 to 650 °C": "no growth of RhSi"}, "rev-vdW-DF2, if a metal atom can join or leave the film with one halogen, as at a kink": {"50 to 75 °C": "no growth of RhSi", "100 to 150 °C": "no growth of RhSi, with solid C favoured", "175 to 350 °C": "no growth of RhSi, with solid SiO2 favoured", "375 to 400 °C": "self-limited growth, with solid SiO2 favoured", "425 to 450 °C": "no growth of RhSi, with solid C favoured", "475 to 500 °C": "self-limited growth, with solid SiO2 favoured", "525 to 575 °C": "self-limited growth", "600 to 650 °C": "self-limited growth; a dose converts or removes nearly all of the main solid within reach, so the amounts may depend on that assumed depth"}}, "one_simulated_cycle": {"about": "Cycle 34 of rev-vdW-DF2's simulation at 400 °C, on each nm². Only the largest amounts are given.", "doses": [{"dose": "Rh(acac)(CO)2", "gases_given_off_less_taken_up": {"CO(g)": 7.5, "Rh(acac)(CO)2(g)": -3.8, "CH2CO(g)": 3.3, "H2(g)": 1.9, "H2O(g)": 0.38, "C2H2(g)": 0.23, "CO2(g)": 0.14}, "left_after_its_purge": {"Si*": 9.9, "O*": 4.3, "CH3C(CH)O*": 2.4, "CH3C(C)O*": 1.4, "SiOC(CH3)(CHC(CH3)(O))*": 0.47}, "change_in_solids": {"Rh3Si4(s)": 1.1, "RhSi(s)": 0.63}}, {"dose": "SiH3Cl", "gases_given_off_less_taken_up": {"H2(g)": 14, "SiH3Cl(g)": -10, "SiCl2(g)": 5.1, "CH3CCH(g)": 3.0, "H2O(g)": 1.9, "CO2(g)": 0.59, "C2H2(g)": 0.58}, "left_after_its_purge": {"Si*": 15, "O*": 4.1, "OH*": 0.69, "CH3C(C)O*": 0.41, "C2*": 0.19, "CH3C(CH)O*": 0.055}, "change_in_solids": {"RhSi(s)": -0.63, "Rh3Si4(s)": 0.21}}]}, "simulated_window_up_to_400_°C": {"rev-vdW-DF2": "none", "r²SCAN+rVV10": "none", "optB88-vdW": "none", "RPBE": "none", "agreement": "No functional has one.", "rev-vdW-DF2, if every adsorbate crowds every other": "none", "rev-vdW-DF2, if a metal atom can join or leave the film with one halogen, as at a kink": "none", "self-limited growth, without the window's other conditions": {"rev-vdW-DF2": "375 to 400 °C", "r²SCAN+rVV10": "375 to 400 °C", "optB88-vdW": "none", "RPBE": "300 to 400 °C"}}}